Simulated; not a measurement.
{"formula": "C14H9CuNO5", "space_group": "P2_1", "property": "band gap", "method": {"name": "HSE06, without phonons or spin–orbit coupling", "program": "dft", "known_error": "In our tests on nine magnetic oxides of copper, HSE06's gap was always wider than the measured one, by 1.4 eV on average."}, "notes": ["The least direct gap is taken within one spin.", "HSE06's band edges were sought on its k-mesh, at points where the ground state's bands lie at or near their edges, and where its own levels pointed to a narrower gap. So a place that symmetry doesn't fix is usually taken from those bands, and is only rough.", "Excitations within a partly filled d shell can absorb light far below this gap.", "Coordinates of k are in the reciprocal axes of the conventional cell.", "The remaining notes are on the crystal's structure and ground state.", "r²SCAN binds monovalent Cu in oxides too weakly against divalent Cu and the metal, by about 0.1 eV for each Cu atom in our test against measurement. So it makes Cu₂O unstable against CuO and Cu, though the real one is stable.", "r²SCAN+rVV10 can choose the wrong magnetic order, or give one to a crystal that really has none."], "caution": "The crystal's structure or ground state is in some doubt; see the notes after the results.", "structure": {"cell": {"a": 8.053, "b": 5.285, "c": 13.422, "beta": 98.33}, "sites": [["N", "2a", 0.0916, 0.0047, 0.2306], ["H", "2a", -0.0179, 0.7266, 0.3062], ["H", "2a", 0.0454, 0.5309, 0.0346], ["H", "2a", 0.0561, 0.2339, 0.4104], ["H", "2a", 0.1425, 0.5993, 0.7348], ["H", "2a", 0.1772, 0.9656, 0.8537], ["H", "2a", 0.1735, 0.3325, 0.5845], ["H", "2a", 0.1836, 0.6502, 0.2764], ["H", "2a", 0.3402, 0.5432, 0.4305], ["H", "2a", 0.4446, 0.6349, 0.6103], ["Cu", "2a", 0.4519, 0.4124, 0.8669], ["C", "2a", 0.047, 0.6523, 0.7801], ["C", "2a", 0.0657, 0.8495, 0.847], ["C", "2a", 0.0578, 0.3844, 0.0916], ["C", "2a", 0.1089, 0.7982, 0.3046], ["C", "2a", 0.1419, 0.1005, 0.4526], ["C", "2a", 0.188, 0.8775, 0.4085], ["C", "2a", 0.1965, 0.2281, 0.098], ["C", "2a", 0.2055, 0.1556, 0.5517], ["C", "2a", 0.2213, 0.0372, 0.1736], ["C", "2a", 0.3009, 0.7142, 0.4651], ["C", "2a", 0.312, 0.987, 0.6099], ["C", "2a", 0.3092, 0.2459, 0.0205], ["C", "2a", 0.3605, 0.7655, 0.5654], ["C", "2a", 0.3749, 0.0434, 0.7187], ["O", "2a", 0.263, 0.388, 0.9455], ["O", "2a", 0.3302, 0.2624, 0.7487], ["O", "2a", 0.3447, 0.8911, 0.1932], ["O", "2a", 0.4411, 0.1152, 0.0247], ["O", "2a", 0.4587, 0.8853, 0.772]], "relaxed_in": "r²SCAN+rVV10", "starting_structure": "a measured one from the Crystallography Open Database"}, "values": {"band_gap_eV": 3.83, "gap_type": "indirect", "valence_top_at": "near k = (0.33, 0.33, 0)", "conduction_bottom_at": "near k = (0, 0.17, 0.5)", "least_direct_gap_eV": 3.86, "least_direct_gap_at": "zone-boundary point k = (0, 0, 0.5)", "sizes_of_the_largest_moments_within_atomic_spheres_μB": {"Cu": 0.76}}, "ground_state": {"method": "r²SCAN+rVV10", "program": "dft", "energy_above_hull_meV_per_atom": 222, "band_gap_eV": 1.92, "magnetic_order": "ferromagnetic", "kind_of_order_is_decided_in_this_method": false}, "notes_on_the_results": {"notes": ["Both edges belong to the majority spin.", "The remaining notes are on the crystal's structure and ground state.", "The magnetic order is undecided, since the lowest states are too close to rank with confidence."]}, "run_times": {"this_property": ["HSE06 single point with band energies (60 atoms, 18 k-points, bands at 8 k-points, spin-polarised): 83 s on 32 vCPUs (AMD EPYC)."]}}